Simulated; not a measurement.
{"formula": "Se", "space_group": "P3_121", "property": "point defect", "of": {"defect": "O on Se's site"}, "method": {"name": "r²SCAN+rVV10 supercell at one k-point, searched from several starting structures in PBEsol, corrected for its size, and set against HSE06's band edges", "program": "VASP 6.6.1, with our DFT code for the band edges and the permittivity, and pydefect 0.10.1 for the correction", "known_error": "This sort of defect wasn't checked systematically, but donors' levels deeper than 0.1 eV were 0.4 eV from measured ones on average, and anion vacancies' 0.6 eV; formation energies were 0.5 eV off for Schottky and Frenkel pairs, nearly all in halides, and a like calculation of neutral oxygen vacancies was 0.8 eV off."}, "notes": ["Charges from +2 to −2 were calculated, in a supercell of 54 atoms whose images lie 12.5 Å apart. There, at one mean-value k-point, away from Γ, VASP relaxed 14 defect structures with PBEsol, and then, with r²SCAN+rVV10, the best at each charge that the defect held. A relaxation stops, often at its first step in the second functional, once it is predicted to gain under 4 meV more in the first or 8 meV in the second, and that gain is counted. One that runs out of steps may have up to 50 meV left. The size correction (after Kumagai and Oba) uses a static permittivity of 9.9 to 15.6 by axis.", "O₂ is taken as no richer than at 1000 K and 1 bar, and all else is at 0 K."], "caution": "Some of these results are doubtful; see the notes after them.", "structure": {"cell": {"a": 4.299, "c": 5.036}, "sites": [["Se", "3a", 0.2282, 0, "1/3"]], "relaxed_in": "r²SCAN+rVV10", "starting_structure": "a measured one from the Crystallography Open Database"}, "values": {"host_band_gap_eV": 1.57, "stable_charges": [0, -1, -2], "transition_levels": [{"charges": "0/-1", "above_valence_band_eV": 1.02, "below_conduction_band_eV": 0.55}, {"charges": "-1/-2", "above_valence_band_eV": 1.27, "below_conduction_band_eV": 0.3}], "formation_energy_with_fermi_level_at_valence_band_top_eV": {"0": 1.01, "-1": 2.03, "-2": 3.3}, "formation_energy_with_fermi_level_in_mid_gap_eV": 1.01, "growth_for_these_energies": {"favours_the_defect": "most", "chemical_potentials_from_elements_at_0_K_eV": {"O": -1.13, "Se": 0.0}, "in_equilibrium_with": ["solid SeO₂ from the Materials Project"]}, "unpaired_electrons": {"0": 0, "-1": 1, "-2": 0}, "capture_of_a_carrier": {"charge_before": -1, "captures": "hole", "zero_phonon_line_eV": 1.02, "relaxation_energy_eV": 0.47, "mean_phonon_energy_meV": 9, "huang_rhys_factor": 55.1, "classical_barrier_to_nonradiative_capture_eV": 0.16, "emission_peak_if_radiative_eV": 0.55, "emission_width_at_300_K_eV": 0.37}}, "ground_state": {"method": "r²SCAN+rVV10", "program": "our DFT code", "energy_above_hull_meV_per_atom": 0, "magnetic_order": "none"}, "notes_on_the_results": {"notes": ["Aligned by the mean electrostatic potential, HSE06's valence-band top lies 0.20 eV below r²SCAN+rVV10's, and its conduction-band bottom 0.31 eV above r²SCAN+rVV10's, whose gap is 1.06 eV with the supercell's settings. Unless it is said below, a deep level stays put while those edges move, so its depth changes by that edge's shift.", "At a charge of 0, it has 2 Se at 1.87 Å, where Se had 2 Se at 2.39 Å, and lies 0.5 Å off the site. At a charge of −1, with one unpaired electron and 68% of the atoms' spin on one Se and one O, it has 1 Se at 1.69 Å, where Se had 2 Se at 2.39 Å (of which 1 Se is now 2.70 Å away), and lies 0.5 Å off the site. At a charge of −2, it has 2 Se at 1.71 to 2.32 Å, where Se had 2 Se at 2.39 Å, and lies 0.9 Å off the site, and one Se atom has moved 0.9 Å towards the defect's site.", "At a charge of −1 the defect can capture a hole from the valence-band top, which frees 1.02 eV. The atoms then move, by 10.2 amu^½ Å in mass-weighted distance, and give 0.47 eV to phonons, so the emission peaks at 0.55 eV. By the forces that set off that motion, the phonons' mean energy is 9 meV, and so the Huang–Rhys factor is 55. That makes the band 0.15 eV wide at half its height in the cold, and 0.37 eV at 300 K. The two states' parabolas cross 0.16 eV up, which is the classical barrier to capture without light. Any error in HSE06's gap passes into these energies. Stiff modes rule the phonons' mean energy, so the Huang–Rhys factor is a lower bound. In our tests in GaN, this method's emission peaks were 0.15 to 0.9 eV too low.", "The level (−1/−2) lies inside r²SCAN's own conduction band, and would leave the gap if it moved with that edge to HSE06's. Only the nearest neighbours are listed, so longer bonds may be left out.", "The remaining notes are on the crystal's structure and ground state.", "At its size, the gap in r²SCAN+rVV10 is typically 20 to 40% too narrow, by our tests, and can be under half the real one."]}, "run_times": {"this_property": ["Our DFT code, r²SCAN single point, 2 runs (3 atoms): 6 s (135 k-points) and 7 s (486 k-points) on 4 vCPUs (AMD EPYC).", "Our DFT code, r²SCAN single point with band energies, 6 runs (3 atoms): from 5 s (135 k-points, bands at 32 k-points) to 8 s (135 k-points, bands at 106 k-points) on 4 vCPUs (AMD EPYC), summing to 39 s.", "Our DFT code, HSE06 single point with band energies (3 atoms, 243 k-points, bands at 5 k-points): 43 s on 16 vCPUs (AMD EPYC).", "Our DFT code, r²SCAN DFPT Γ-point phonons, permittivity and Born charges with their ground state (3 atoms, 288 k-points, 12×12×12 k-mesh for the density and further k-points of its own for the field's response): 79 s on 4 vCPUs (AMD EPYC).", "pydefect, finite-size charge corrections, 16 runs: 2 to 3 s each on 4 vCPUs (AMD EPYC), summing to 40 s.", "Its runs, timed or not, include those on the perfect crystal, and any on an element, but not those behind its hull of competing phases."]}}